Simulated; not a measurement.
{"subject": "Diffusion of one Fe adatom on bare wurtzite ZnO(10-10)", "series": ["Adatoms on bare wurtzite ZnO(10-10), in which the adatom changes", "Fe adatoms on bare faces of compounds and semiconductors, in which the substrate changes"], "substrate": "The cell has Zn₆₄O₆₄ and one adatom, in 12.90 × 10.39 Å at 90°, and is 24.8 Å high. The slab was cut from the bulk crystal, with 4 bilayers, of which the lowest 2 are held. Its back is bare. Its lattice constants are r²SCAN+rVV10's. The clean slab was relaxed in each semilocal method, also from one random shake, which found nothing lower by over 0.02 eV.", "method": {"r²SCAN+rVV10": "Plane-wave PAW in the DFT code, with a cutoff of 570 eV (the middle of a smooth one), 2 × 2 k-points shifted off Γ, Gaussian smearing of 0.01 eV extrapolated to zero, and a dipole correction. Spin is collinear, with a free moment. Each site and saddle is converged to 0.03 eV/Å on DFT's own forces, and each saddle's DFT curvature along its path is negative or nearly zero, unless a doubt says otherwise. Forces had an SCF tolerance of 1e-6 eV an atom, which is looser than the default. Each energy had the default, and the program's search for lower electronic states.", "rev-vdW-DF2": "Converged in the same way in the same cell, with a cutoff of 510 eV. Its points began at r²SCAN+rVV10's, and it had no search of its own for other sites or paths.", "PBEsol": "Converged in the same way in the same cell, with a cutoff of 510 eV. r²SCAN+rVV10's points didn't give its barriers, so it had a search of its own, from those paths.", "HSE06+D3(BJ)": "Single points on r²SCAN+rVV10's structures, at 510 eV, with the search for lower electronic states. D3 has its published weights, under which its coefficients can jump along a path, so the barriers are HSE06's without it. Only each route's highest saddle was repeated.", "search": "The learned potential PET-OMat-S v1.0.0, corrected to this case's 97 r²SCAN+rVV10 points, proposed the structures. From 18 unlike places it found 4 sites and traced 9 paths between sites. Exchange with the surface's atoms isn't covered. Every energy here is DFT's, but which sites a saddle joins, and the stability of each point in other directions, rest on that corrected potential. Further rounds let routes stop at minima beneath the surface that lie above the lowest site, but DFT converged no lower route, so the sites and routes are the earlier rounds'.", "left_out": "The energies have no zero-point or thermal part, and no spin–orbit coupling. The cell is neutral, and the surface has no defects but those named."}, "known_errors": ["Against 87 measured barriers on flat faces, mostly of metals, r²SCAN+rVV10's median error is 26% (0.08 eV), more often too high than too low, which misses our mark of 20%. Between cases that share an adatom or a substrate and differ by over 0.1 eV, it has the right order in 169 of 186 pairs, with a mean error of 47% of the mean difference. The measurements have errors too, and those of different laboratories sometimes differ severalfold. Only 9 of them aren't on metals (Ge(001), Si(001), TiO2(110), graphene), and there the median error is 31% (0.09 eV), or 26% in PBEsol.", "Against 26 measured adsorption energies of metal atoms, nearly all on metals, r²SCAN+rVV10's median error is 26% (0.53 eV; always guessing the measured median gives 15%), and it binds too strongly in 21. That misses our mark of 10%.", "A harder search from other starts, begun on another potential, was made for 19 random cases of this sort (4 slower ones, on the less symmetric faces above all, had not ended, and may do worse). It changed 1 of 18 barriers by over 0.03 eV (+0.12 eV), and 3 more had a value in only one of the searches. Rearranged structures are only met by chance, and it met one over 0.1 eV below the usual search's lowest in 4 of those cases. In one its lowest site was 0.1 eV (3%) lower.", "Thicker or wider slabs of this sort weren't tried with an adatom."], "meanings": "An adsorption energy is from the clean slab and the free atom, and is negative where the atom binds. A barrier for hopping is the highest saddle on the lowest route that was found from the adatom's lowest site to a copy of it, less that site's energy. A structure counts as rearranged, and not as a site, if an atom of the slab has left its place, or if the adatom lies over 2 Å below where it would touch the slab from above (by covalent radii).", "doubts": ["Some of these results are doubtful; see the notes after them."], "energies_eV": {"barrier for hopping, in the easiest direction": {"r²SCAN+rVV10": 0.188, "rev-vdW-DF2": 0.278, "PBEsol": 0.489, "HSE06": 0.071}, "barrier for hopping, in any other direction": {"r²SCAN+rVV10": 1.498, "rev-vdW-DF2": 1.509, "PBEsol": 1.785, "HSE06": 1.47}, "adsorption energy": {"r²SCAN+rVV10": -2.719, "rev-vdW-DF2": -2.645, "PBEsol": -3.022, "HSE06+D3(BJ)": -2.262}, "adsorption energy in the rearranged structure": {"r²SCAN+rVV10": -3.432}}, "agreement_between_methods": ["The barrier for hopping spans 0.418 eV among these 4 methods, or 163% of their mean size.", "The adsorption energy spans 0.760 eV among these 4 methods, or 29% of their mean size.", "They agree on the sign of each energy that more than one of them gives."], "rates_per_second": {"about": "At 25, 100, 250 and 400 °C, for crossing one copy of that saddle from the site that its barrier counts from, by transition-state theory with no tunnelling or recrossing. Every method takes r²SCAN+rVV10's prefactors, which treat the adatom alone, on a held slab, as a quantum harmonic oscillator. The prefactors haven't been checked against measurements, and an error of 0.1 eV in a barrier changes a rate 49-fold at 25 °C and 5.6-fold at 400 °C.", "hopping, in the easiest direction": {"prefactor": "4.3e12, 4.3e12, 4.3e12, 4.3e12 (from vibrations of 4.9, 5.4 and 8.0 THz at the site, and 5.5 and 9.0 THz across the saddle)", "note": "The barrier is under 3 kT from 25 °C in HSE06. The motion is then no longer by separate hops, and the rate is only a scale.", "r²SCAN+rVV10": "2.8e9, 1.2e10, 6.6e10, 1.7e11", "rev-vdW-DF2": "8.6e7, 7.5e8, 9.0e9, 3.5e10", "PBEsol": "2.3e4, 1.1e6, 8.3e7, 9.3e8", "HSE06": "2.7e11, 4.7e11, 8.8e11, 1.3e12", "fastest_over_slowest": "1.2e7, 4.4e5, 1.1e4, 1.3e3"}, "hopping, in any other direction": {"prefactor": "2.6e13, 2.5e13, 2.4e13, 2.4e13 (from vibrations of 4.9, 5.4 and 8.0 THz at the site, and 2.6 and 3.5 THz across the saddle)", "r²SCAN+rVV10": "1.2e-12, 1.5e-7, 9.0e-2, 1.5e2", "rev-vdW-DF2": "8.1e-13, 1.0e-7, 7.1e-2, 1.2e2", "PBEsol": "1.8e-17, 2.0e-11, 1.6e-4, 1.0e0", "HSE06": "3.7e-12, 3.5e-7, 1.7e-1, 2.4e2", "fastest_over_slowest": "2.1e5, 1.8e4, 1.1e3, 2.3e2"}}, "routes_in_r²SCAN+rVV10": {"barrier for hopping, in the easiest direction": "The route runs along [1-210]. On the corrected potential the route has 4 moves, of 2.4, 0.4, 0.4 and 0.4 Å, and advances by (-3.2, 0.0) Å.", "barrier for hopping, in any other direction": "The route runs across [1-210]. On the corrected potential the route has 3 moves, of 1.9, 3.9 and 0.4 Å, and advances by (0.0, 5.2) Å."}, "sites_and_saddles_in_r²SCAN+rVV10": {"lowest site": {"nearest_neighbours_A": "1 O at 1.87, 1 O at 2.07, 1 Zn at 2.42, 1 Zn at 2.52", "height_over_the_clean_slab's_outermost_atom_A": 1.12, "most_displaced_atom_of_the_slab": "O, by 1.04 Å, with its neighbours 1 Fe at 1.87, 1 Zn at 2.02, 1 Zn at 2.07, 1 Zn at 2.08 Å", "adatom's_Bader_charge_e": 0.79, "adatom's_Hirshfeld_moment_muB": 3.58, "cell's_moment_muB": 4.0, "highest_filled_and_lowest_empty_level_at_the_sampled_k_points_from_the_vacuum_eV": {"r²SCAN+rVV10": [-4.85, -3.97], "HSE06+D3(BJ)": [-5.1, -3.47]}, "atoms_around_the_adatom_A": "Fe 0.00 0.00 0.00; O 1.07 1.25 -0.88; O -1.80 0.18 -1.00; Zn 1.14 -1.90 -0.97; Zn -0.47 1.01 -2.26; Zn -1.91 -1.70 -1.43; O -0.36 -2.50 -2.16; Zn 2.80 0.87 -1.85; Zn 1.16 3.28 -1.28; O -0.58 2.92 -2.23; O -0.41 0.16 -3.96; Zn -3.55 0.81 -1.84; O 2.71 -2.46 -1.99"}, "saddle of the hop in the easiest direction": {"energy_over_the_lowest_site_eV": 0.188, "nearest_neighbours_A": "1 O at 1.81, 1 Zn at 2.39", "height_over_the_clean_slab's_outermost_atom_A": 1.48, "most_displaced_atom_of_the_slab": "O, by 1.06 Å, with its neighbours 1 Fe at 1.81, 1 Zn at 2.04, 1 Zn at 2.05 Å", "adatom's_Bader_charge_e": 0.63, "adatom's_Hirshfeld_moment_muB": 3.77, "cell's_moment_muB": 4.0, "highest_filled_and_lowest_empty_level_at_the_sampled_k_points_from_the_vacuum_eV": {"r²SCAN+rVV10": [-5.1, -3.75], "HSE06+D3(BJ)": [-5.52, -3.22]}, "adatom's_rough_share_of_the_motion_along_the_path": 0.91, "atoms_around_the_adatom_A": "Fe 0.00 0.00 0.00; O 0.26 1.32 -1.21; Zn 0.27 -1.92 -1.39; Zn -1.39 0.97 -2.37; Zn 1.93 0.95 -2.31; O -2.88 0.23 -1.44; O -1.28 -2.44 -2.46; Zn -2.86 -1.60 -1.81; O 3.46 0.21 -1.46; Zn 0.27 3.38 -1.68; O 1.83 -2.42 -2.43; O -1.45 2.91 -2.55"}, "saddle of the hop in another direction": {"energy_over_the_lowest_site_eV": 1.498, "nearest_neighbours_A": "2 Zn at 2.59", "height_over_the_clean_slab's_outermost_atom_A": 1.79, "most_displaced_atom_of_the_slab": "Zn, by 0.16 Å", "adatom's_Bader_charge_e": 0.33, "adatom's_Hirshfeld_moment_muB": 3.93, "cell's_moment_muB": 4.0, "highest_filled_and_lowest_empty_level_at_the_sampled_k_points_from_the_vacuum_eV": {"r²SCAN+rVV10": [-5.09, -4.09], "HSE06+D3(BJ)": [-5.43, -3.46]}, "adatom's_rough_share_of_the_motion_along_the_path": 0.93, "atoms_around_the_adatom_A": "Fe 0.00 0.00 0.00; Zn 1.60 0.39 -2.00; Zn -1.60 0.39 -2.00; O 0.00 -0.36 -2.84; O -1.60 2.25 -1.78; O 1.60 2.25 -1.78; Zn 0.00 -2.31 -2.66; O -1.60 -2.91 -1.77; O 1.60 -2.91 -1.78; Zn 0.00 2.86 -2.63"}, "other site 1": {"energy_over_the_lowest_site_eV": 0.092, "nearest_neighbours_A": "1 O at 1.88, 1 Zn at 2.50", "height_over_the_clean_slab's_outermost_atom_A": 1.52, "most_displaced_atom_of_the_slab": "Zn, by 0.51 Å", "adatom's_Bader_charge_e": 0.46, "adatom's_Hirshfeld_moment_muB": 3.83, "cell's_moment_muB": 4.0, "highest_filled_and_lowest_empty_level_at_the_sampled_k_points_from_the_vacuum_eV": {"r²SCAN+rVV10": [-4.89, -3.94]}, "atoms_around_the_adatom_A": "Fe 0.00 0.00 0.00; O -0.01 -1.19 -1.46; Zn 0.00 2.09 -1.38; Zn 1.67 -0.50 -2.41; Zn -1.68 -0.50 -2.41; O 1.59 1.43 -2.50; O -1.60 1.43 -2.49; Zn -0.01 -3.04 -1.87; O 3.20 -1.19 -1.50; O -3.21 -1.19 -1.51"}, "other site 2": {"energy_over_the_lowest_site_eV": 0.145, "nearest_neighbours_A": "1 O at 1.87, 1 O at 2.10, 1 Zn at 2.45, 1 Zn at 2.65, 1 Zn at 2.72", "height_over_the_clean_slab's_outermost_atom_A": 1.31, "most_displaced_atom_of_the_slab": "Zn, by 0.53 Å", "adatom's_Bader_charge_e": 0.65, "adatom's_Hirshfeld_moment_muB": 3.64, "cell's_moment_muB": 4.0, "highest_filled_and_lowest_empty_level_at_the_sampled_k_points_from_the_vacuum_eV": {"r²SCAN+rVV10": [-4.61, -4.03]}, "atoms_around_the_adatom_A": "Fe 0.00 0.00 0.00; O 1.28 0.50 -1.27; O -1.68 0.42 -1.20; Zn 1.34 -1.66 -1.21; Zn -0.24 1.07 -2.41; Zn -1.70 -1.51 -1.50; O -0.16 -2.23 -2.38; Zn 3.00 0.98 -2.09; O -0.22 3.01 -2.31; Zn -3.37 0.99 -2.05"}, "rearranged structure": {"energy_over_the_lowest_site_eV": -0.712, "nearest_neighbours_A": "1 O at 1.83, 2 O at 1.91", "height_over_the_clean_slab's_outermost_atom_A": -0.38, "most_displaced_atom_of_the_slab": "Zn, by 5.33 Å, with its neighbours 1 O at 2.23, 1 O at 2.26, 1 Zn at 2.58, 1 Zn at 2.62, 1 Zn at 2.86 Å", "adatom's_Bader_charge_e": 1.27, "adatom's_Hirshfeld_moment_muB": 3.53, "cell's_moment_muB": 4.0, "highest_filled_and_lowest_empty_level_at_the_sampled_k_points_from_the_vacuum_eV": {"r²SCAN+rVV10": [-5.03, -4.15]}, "atoms_around_the_adatom_A": "Fe 0.00 0.00 0.00; O 0.00 1.80 0.34; O 1.68 -0.75 -0.51; O -1.66 -0.77 -0.56; Zn 1.60 -0.12 -2.44; Zn -1.61 -0.12 -2.48; Zn 1.65 2.43 -0.42; Zn -1.63 2.45 -0.45; Zn 1.62 -2.73 -0.42; Zn -1.64 -2.75 -0.44; Zn -3.26 0.05 0.08; Zn 3.29 -0.06 0.28; O -0.01 -3.34 0.35; O 1.62 1.84 -2.37; O -1.63 1.84 -2.39; O 0.00 -0.77 -3.37; O -3.25 1.87 0.39; O 3.30 1.87 0.42; Zn -0.01 2.44 -3.29"}}, "in_the_other_searches": {"PBEsol": {"lowest site": {"nearest_neighbours_A": "2 O at 1.80, 1 Zn at 2.30, 2 Zn at 2.66", "size_of_the_adatom's_moment_muB": 2.86}, "saddle of the easiest hop": {"nearest_neighbours_A": "1 O at 1.78, 1 Zn at 2.37", "size_of_the_adatom's_moment_muB": 3.62}}}, "clean_surface": {"band_edges_on_a_Γ_centred_2x2_mesh_from_the_vacuum_eV": {"r²SCAN+rVV10": [-5.91, -4.65], "HSE06+D3(BJ)": [-6.7, -4.17]}, "the_same_at_the_k_points_of_the_adatom's_runs,_which_can_miss_the_edges": {"r²SCAN+rVV10": [-6.07, -4.2], "HSE06+D3(BJ)": [-6.86, -3.74]}}, "free_atom": {"moment_muB": {"r²SCAN+rVV10": 4.0, "rev-vdW-DF2": 4.0, "PBEsol": 4.0, "HSE06+D3(BJ)": 4.0}}, "notes_on_the_results": {"doubts": ["r²SCAN+rVV10 converged on a lower minimum than the one given, which the search's last paths don't include, so it may have missed a lower site.", "The search met a structure in which the atom has gone beneath the surface, or displaced or reacted with its atoms, and which is 0.71 eV lower in r²SCAN+rVV10. So any barriers are those of a metastable adatom, and the barrier to that structure, which wasn't calculated, may be lower."]}, "run_times": ["r²SCAN+rVV10 relaxation of a clean slab (128 atoms): 177 s on 16 vCPUs (AMD EPYC).", "search for sites and paths on the learned potential PET-OMat-S v1.0.0 (129 atoms): 282 s on 16 vCPUs (AMD EPYC).", "r²SCAN+rVV10 single points that steer the search in the DFT code, 14 runs (129 atoms): 17 to 53 s each on one H100.", "search for sites and paths on the learned potential PET-OMat-S v1.0.0, corrected to the DFT points so far, 13 runs (129 atoms): 160 to 1,503 s each on 16 vCPUs (AMD EPYC, Intel Xeon).", "r²SCAN+rVV10 points that settle a minimum, and its search for lower states, in the DFT code, 7 runs (129 atoms): 49 to 175 s each on one H100.", "r²SCAN+rVV10 points that settle a saddle, and its search for lower states, in the DFT code, 6 runs (129 atoms): 65 to 162 s each on one H100.", "r²SCAN+rVV10 single point of a clean slab, with the search for lower states, in the DFT code (128 atoms): 124 s on 16 vCPUs (AMD EPYC).", "r²SCAN+rVV10 states of a free atom in the DFT code (1 atoms): 213 s on 8 vCPUs (AMD EPYC).", "r²SCAN+rVV10 single point of a clean slab, for its band edges, in the DFT code (128 atoms): 7 s on one H200.", "r²SCAN+rVV10 single points for the adatom's vibrations in the DFT code, 3 runs (129 atoms): 36 to 49 s each on one H100.", "rev-vdW-DF2 relaxation of a clean slab, 2 runs (128 atoms): 33 to 136 s each on 16 vCPUs (AMD EPYC).", "rev-vdW-DF2 single point of a clean slab, with the search for lower states, in the DFT code (128 atoms): 88 s on 16 vCPUs (AMD EPYC).", "rev-vdW-DF2 states of a free atom in the DFT code (1 atoms): 270 s on 8 vCPUs (AMD EPYC).", "rev-vdW-DF2 points that settle a minimum, and its search for lower states, in the DFT code, 4 runs (129 atoms): 47 to 79 s each on one H100.", "rev-vdW-DF2 points that settle a saddle, and its search for lower states, in the DFT code, 4 runs (129 atoms): 40 to 68 s each on one H100.", "PBEsol relaxation of a clean slab, 2 runs (128 atoms): 18 to 107 s each on 16 vCPUs (AMD EPYC).", "PBEsol single point of a clean slab, with the search for lower states, in the DFT code (128 atoms): 101 s on 16 vCPUs (AMD EPYC).", "PBEsol states of a free atom in the DFT code (1 atoms): 42 s on 8 vCPUs (AMD EPYC).", "PBEsol points that settle a minimum, and its search for lower states, in the DFT code, 3 runs (129 atoms): 36 to 95 s each on one H100.", "PBEsol points that settle a saddle, and its search for lower states, in the DFT code, 5 runs (129 atoms): 39 to 81 s each on one H100.", "PBEsol single points that steer the search in the DFT code, 5 runs (129 atoms): 19 to 26 s each on one H100.", "HSE06+D3(BJ) single point of a clean slab, with the search for lower states, in the DFT code (128 atoms): 51 s on one H200.", "HSE06+D3(BJ) states of a free atom in the DFT code (1 atoms): 283 s on 8 vCPUs (Intel Xeon).", "HSE06+D3(BJ) single point of a clean slab, for its band edges, in the DFT code (128 atoms): 11 s on one H200.", "HSE06+D3(BJ) single points, with the search for lower states, in the DFT code (129 atoms): 273 s on one H100."]}